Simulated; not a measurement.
{"formula": "Cd4Se3S", "space_group": "Pmn2_1", "property": "Bader charges", "method": {"name": "r²SCAN+rVV10, with Bader's analysis of the density", "program": "our DFT code", "known_error": "In our tests on over 100 crystals, our DFT code's and VASP's mean charges of an element differed by 0.01 e in the median, and by about 0.3 e at most, in perchlorates, where our DFT code's match a calculation with all the electrons."}, "notes": ["A Bader charge is not an oxidation state: in a salt it's usually smaller, and in an alloy it also counts how the atoms share the space.", "Our own script averages the atoms' charges, and gives any maximum of the density on a bond between two like atoms of a non-metal or metalloid to those atoms.", "The remaining notes are on the crystal's structure and ground state.", "The gap in r²SCAN+rVV10 is typically 20 to 30% too narrow, by our tests."], "structure": {"cell": {"a": 8.544, "b": 7.399, "c": 6.966}, "sites": [["Cd", "2a", 0, 0.1551, 0], ["Cd", "2a", 0, 0.83, 0.4846], ["Cd", "4b", 0.2437, 0.6707, 0.0009], ["Se", "2a", 0, 0.1633, 0.6203], ["Se", "4b", 0.2491, 0.3324, 0.1211], ["S", "2a", 0, 0.8316, 0.1202]], "relaxed_in": "r²SCAN+rVV10", "starting_structure": "a calculated one from the Alexandria database"}, "values": {"mean_charges_e": {"Cd": 0.85, "Se": -0.82, "S": -0.93}, "mean_basin_volumes_Å3": {"Cd": 21.7, "Se": 34.5, "S": 30.1}}, "ground_state": {"method": "r²SCAN+rVV10", "program": "our DFT code", "energy_above_hull_meV_per_atom": 2, "magnetic_order": "none"}, "run_times": {"this_property": ["Our DFT code, r²SCAN+rVV10 single point with Bader charges (16 atoms, 96 k-points): 19 s on 16 vCPUs (AMD EPYC)."]}}